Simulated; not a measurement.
{"formula": "TbPO4", "space_group": "I4_1/amd", "property": "the optical frequencies, with the atoms that move in each", "method": {"name": "lattice dynamics at Γ, starting from the crystal as relaxed in BEEF-vdW", "program": "VASP 6.6.1", "run_in": "BEEF-vdW", "as_run": ["VASP calculated the vibrations at Γ from displacements in BEEF-vdW, for the relaxed crystal."], "in_general": "The harmonic frequencies at the zone centre of the primitive cell are calculated in the ground state's own method and magnetic order, for a metal or an insulator. They leave out the longitudinal shift, anharmonicity and the rest of the zone, so they can't show that a crystal is stable. Against 15 or more crystals' measurements, r²SCAN's and HSE06's highest frequency was typically 2 or 3% off, more if soft. Our DFT code gives the force constants, or VASP the forces on displaced atoms, from which our own scripts take them. The scripts impose the crystal's symmetry and the acoustic sum rule, and find the modes.", "caveats": ["Our PAW files hold the 4f electrons of Tb in the core, as those of a trivalent ion, so its 4f moments and levels are left out unless a method treats that shell by name."]}, "notes": ["VASP calculated the vibrations at Γ from displacements in BEEF-vdW, for the relaxed crystal."], "structure": {"origin_choice": 2, "cell": {"a": 7.012, "c": 6.098}, "sites": [["Tb", "4a", 0, 0.75, 0.125], ["P", "4b", 0, 0.25, 0.375], ["O", "16h", 0, 0.0769, 0.2164]], "relaxed_in": "BEEF-vdW", "starting_structure": "a measured one from the Crystallography Open Database"}, "values": {"lowest_optical_vibration_at_Γ_in_cm⁻¹": 118, "highest_vibration_at_Γ_without_the_longitudinal_shift_in_cm⁻¹": 1005}, "notes_on_the_results": {"notes": ["Optical vibrations at Γ in cm⁻¹, each with the element that has the largest share of its kinetic energy: 118 (100% O), 127 (×2, 77% Tb), 135 (94% Tb), 178 (×2, 72% O), 182 (×2, 47% O), 221 (100% O), 254 (54% O), 275 (×2, 76% O), 287 (67% O), 317 (100% O), 317 (×2, 97% O), 400 (100% O), 470 (100% O), 500 (×2, 73% O), 535 (100% O), 553 (×2, 80% O), 606 (67% O), 628 (70% O), 935 (100% O), 940 (×2, 58% O), 947 (100% O), 967 (×2, 58% O), 1005 (59% O), 1005 (54% O). In a polar crystal these are the transverse frequencies.", "Each element's frequency in cm⁻¹, if one of its atoms moved in every primitive cell, all in step, with the other atoms held, as a root mean square over sites and directions: Tb 146, P 704 and O 567. The root mean square of all the frequencies at Γ, with the three acoustic ones as zero, is 548 cm⁻¹."]}, "run_times": {"this_calculation": ["VASP, BEEF-vdW forces in one displaced cell for Γ phonons, 8 runs (12 atoms, 4×4×4 k-mesh): 61 to 91 s each on 16 vCPUs, summing to 9.7 min."]}}